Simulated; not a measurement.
{"formula": "Fr2AgAlCl6", "space_group": "Fm-3m", "property": "electric field gradients and quadrupole couplings", "method": {"name": "r²SCAN+rVV10", "program": "dft", "known_error": "In our tests on 74 crystals, 83 quadrupole couplings of various elements lay typically 10% from the measured ones, and within 25% four times in five, though small ones can be far off."}, "notes": ["The gradients are for atoms at rest. Vzz is the tensor's principal value of largest size. A coupling is the size of eQVzz/h, for the isotope's tabulated quadrupole moment Q (Stone, IAEA, INDC(NDS)-0833, 2021).", "The values leave out spin–orbit coupling.", "The remaining notes are on the crystal's structure and ground state.", "Nearly all the compounds of Fr from which the hull is built are copies of like elements' compounds, so a missing competing phase is likelier than usual.", "r²SCAN+rVV10 puts Cu's and Ag's filled d levels too high, so such a compound's gap is typically 1 to 2 eV too narrow, and can close."], "values": {"sites": {"Fr": {"Vzz_1e21_V_per_m2": 0.0}, "Ag": {"Vzz_1e21_V_per_m2": 0.0}, "Al": {"Vzz_1e21_V_per_m2": 0.0}, "Cl": {"Vzz_1e21_V_per_m2": 14.0, "asymmetry": 0.0, "Vzz_axis": "along ⟨100⟩ (towards a neighbouring Al)", "isotope": "35Cl", "quadrupole_coupling_size_MHz": 27.7, "highest_NQR_line_MHz": 13.8}}}, "structure": {"cell": {"a": 10.221}, "sites": [["Fr", "8c", 0.25, 0.25, 0.25], ["Ag", "4a", 0, 0, 0], ["Al", "4b", 0.5, 0.5, 0.5], ["Cl", "24e", 0.27, 0, 0]], "relaxed_in": "r²SCAN+rVV10", "starting_structure": "a guess, made by putting other elements into another crystal's structure, with its cell estimated from like compounds, by learned potentials and a fit to DFT's volumes"}, "ground_state": {"method": "r²SCAN+rVV10", "program": "dft", "energy_above_hull_meV_per_atom": 12, "magnetic_order": "none"}, "notes_on_the_results": {"notes": ["Among the atoms of Cl, Vzz lies along 3 different directions.", "By Löwdin's projections, Cl's p orbital along the axis of Vzz holds 1.71 electrons, and the two across it 1.94 each on average. These counts move charge from anions to cations, so they compare only between sites with like neighbours, and to about 0.03 electron. In our tests such counts followed large changes of a gradient, but not always those of about 10%."]}, "run_times": {"this_property": ["r²SCAN+rVV10 single point with electric field gradients (10 atoms, 5×5×5 k-mesh): 17 s on 4 vCPUs (Intel Xeon).", "r²SCAN+rVV10 single point (10 atoms, 5×5×5 k-mesh): 14 s on 4 vCPUs (Intel Xeon).", "Together these used 2.1 vCPU-minutes."]}}